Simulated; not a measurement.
{"formula": "C22H22N4", "space_group": "P-1", "property": "relaxed structure and formation energy", "method": {"name": "r²SCAN+rVV10", "program": "dft", "known_error": "On molecular and organic crystals with hydrogen in our tests, none with a Hubbard U, it put 14 formation energies 0.1 eV per atom below their measured enthalpies, and made volumes 5% too small, on average. Its competing phases and elements may have used any of our builds. Put on one zero, their energies agreed within 0.13 meV per atom in nine of ten, but about one magnetic run in fifty ended in another state."}, "notes": ["DFT took every step of the relaxation. No distortion of lower symmetry was looked for, except any that an order of spins or orbitals brings, so the crystal may be unstable against one.", "The hull is built from a list of measured and predicted phases of these elements, in the same method. Most of those were relaxed by a learned potential and then loosely by DFT, which in a few left the potential's cell as it was.", "The formation energy leaves out zero-point energy, which matters with so much hydrogen.", "The cohesive energy is relative to free atoms, and not to free molecules.", "An organic compound can lie far above the hull and still keep, since its bonds change only over high barriers.", "The groups are judged by their atoms' distances, and leave out bonds to metals.", "A label such as C1 counts that element's sites, in the structure's order.", "The formation energy is relative to graphite, H₂ molecules and N₂ molecules.", "Our list of phases has no other structure of this formula, so none was compared.", "In a crystal of molecules, the gap in r²SCAN+rVV10 was typically 35 to 45% narrower than by G₀W₀ in our tests."], "values": {"formation_energy_eV_per_atom": -0.002, "energy_above_hull_meV_per_atom": 187, "cohesive_energy_eV_per_atom": 5.01, "band_gap_eV": 3.31, "gap_is_direct": true, "least_direct_gap_eV": 3.31, "density_g_per_cm3": 1.36, "volume_Å3_per_atom": 8.68, "magnetic_order": "none", "covalent_groups_of_non_metals_per_formula_unit": {"C22H22N4": 1}, "dimensions_of_bonding": 0, "is_polar": false, "nearest_neighbours_Å": {"C–H": 1.08, "C–N": 1.28, "C–C": 1.38}, "neighbours": {"C1": "1 H at 1.09 Å, 1 N at 1.33 Å and 1 C at 1.39 Å (N–C–C 124°)", "C2 and C3": "1 N at 1.28 to 1.34 Å and 2 C at 1.40 to 1.49 Å", "C4": "2 H at 1.10 Å (106° apart), 1 N at 1.45 Å and 1 C at 1.50 Å (N–C–C 112°)", "C5, C7, C9, C10 and C11": "1 H at 1.08 to 1.09 Å and 2 C at 1.38 to 1.40 Å (C–C–C 118 to 121°)", "C6": "3 H at 1.09 Å and 1 C at 1.49 Å", "C8": "3 C (1 at 1.39, 1 at 1.40 and 1 at 1.50 Å)", "H1, H2, H3, H4, H5, H6, H7, H8, H9, H10 and H11": "1 C at 1.08 to 1.10 Å", "N1": "2 C at 1.33 and 1.34 Å (118° apart)", "N2": "2 C at 1.28 and 1.45 Å (117° apart)"}, "lowest_mixture_of_other_formulas": [{"formula": "C", "share_of_atoms": 0.406}, {"formula": "NH3", "space_group": "P2_13", "share_of_atoms": 0.333, "formation_energy_eV_per_atom": -0.365, "structure_is_from": "the Materials Project"}, {"formula": "CH4", "space_group": "I-43m", "share_of_atoms": 0.26, "formation_energy_eV_per_atom": -0.258, "structure_is_from": "the Materials Project"}], "energy_above_that_mixture_meV_per_atom": 187}, "measured": ["Measured at 100 K: a = 6.527 Å, b = 7.360 Å, c = 9.897 Å, α = 75.78°, β = 77.75° and γ = 73.44° (Bheemaraju et al., Organometallics, 2013; COD 4080783). The relaxed volume is 4.5% smaller. In the measured cell, the relaxed fractional coordinates put every atom but H within 0.11 Å of its measured place, and every H within 0.40 Å. A measured place of H is often rough, above all where it was found with X-rays, which hardly see H and put it too near the atom that it is bonded to.", "Measured: volume 9.10 Å³/atom (100 K, diffraction)."], "structure": {"cell": {"a": 6.306, "b": 7.241, "c": 9.925, "alpha": 75.99, "beta": 78.61, "gamma": 73.13}, "sites": [["C", "2i", 0.0181, 0.4878, 0.2035], ["C", "2i", 0.0205, 0.799, 0.4405], ["C", "2i", 0.0864, 0.6799, 0.5776], ["C", "2i", 0.1148, 0.9496, 0.2085], ["C", "2i", 0.1972, 0.4592, 0.8315], ["C", "2i", 0.2222, 0.1408, 0.5757], ["C", "2i", 0.3076, 0.6341, 0.6037], ["C", "2i", 0.3152, 0.9734, 0.1016], ["C", "2i", 0.3638, 0.5229, 0.7322], ["C", "2i", 0.3565, 0.9008, 0.9784], ["C", "2i", 0.4614, 0.073, 0.1223], ["H", "2i", 0.0063, 0.0963, 0.2189], ["H", "2i", 0.0144, 0.8773, 0.1701], ["H", "2i", 0.153, 0.5341, 0.1286], ["H", "2i", 0.2341, 0.3679, 0.9323], ["H", "2i", 0.2668, -0.0088, 0.6361], ["H", "2i", 0.2598, 0.2358, 0.6336], ["H", "2i", 0.2446, 0.8221, 0.961], ["H", "2i", 0.3252, 0.1503, 0.474], ["H", "2i", 0.4302, 0.6858, 0.5222], ["H", "2i", 0.4298, 0.1318, 0.2172], ["H", "2i", 0.4646, 0.5156, 0.2473], ["N", "2i", 0.0746, 0.3803, 0.3267], ["N", "2i", 0.1774, 0.8413, 0.3446]], "relaxed_in": "r²SCAN+rVV10", "before_relaxation": {"source": "a measured one from the Crystallography Open Database", "space_group": "P-1", "cell": {"a": 6.527, "b": 7.36, "c": 9.897, "alpha": 75.78, "beta": 77.75, "gamma": 73.44}, "sites": [["C", "2i", 0.0033, 0.4891, 0.2058], ["C", "2i", 0.0218, 0.7995, 0.4378], ["C", "2i", 0.0894, 0.6833, 0.575], ["C", "2i", 0.1149, 0.9537, 0.2033], ["C", "2i", 0.2051, 0.4638, 0.8246], ["C", "2i", 0.2136, 0.1524, 0.5733], ["C", "2i", 0.3016, 0.6445, 0.5977], ["C", "2i", 0.3147, 0.976, 0.0985], ["C", "2i", 0.3607, 0.5331, 0.7235], ["C", "2i", 0.3653, 0.9015, 0.9763], ["C", "2i", 0.4527, 0.0749, 0.121], ["H", "2i", 0.0205, 0.0831, 0.2127], ["H", "2i", 0.0335, 0.8843, 0.1686], ["H", "2i", 0.1102, 0.536, 0.1355], ["H", "2i", 0.2401, 0.3859, 0.9125], ["H", "2i", 0.2475, 0.0385, 0.6482], ["H", "2i", 0.2475, 0.2622, 0.5954], ["H", "2i", 0.2734, 0.833, 0.9589], ["H", "2i", 0.2999, 0.1249, 0.4834], ["H", "2i", 0.4056, 0.6946, 0.5267], ["H", "2i", 0.4219, 0.1269, 0.204], ["H", "2i", 0.4945, 0.4956, 0.2595], ["N", "2i", 0.0643, 0.3821, 0.3275], ["N", "2i", 0.1716, 0.8466, 0.3411]]}}, "notes_on_the_results": {"notes": ["The strongest bonds, judged by their lengths, form separate C₂₂H₂₂N₄ groups, and the shortest contact between those is H–H at 2.21 Å. Between atoms other than H it is C–C at 3.32 Å.", "No moments survive from a start with parallel spins.", "The band gap is direct, at the zone-boundary point k = (0, 0, 0.5). Here k is in the reciprocal axes of the conventional cell."]}, "run_times": {"relaxation_and_ground_state": ["The learned potential PET-MAD, first guess at the structure, which DFT may not use (48 atoms): 35 s on 4 vCPUs (AMD EPYC).", "r²SCAN+rVV10 single point, 2 runs (48 atoms, 24 k-points, spin-polarised): 10 to 12 s each on 16 vCPUs (AMD EPYC).", "r²SCAN+rVV10 relaxation, 6 runs (48 atoms): from 9 s (32 k-points, 2 steps) to 28 s (24 k-points, 13 steps) on 16 vCPUs (AMD EPYC), summing to 2.0 min.", "r²SCAN+rVV10 single point with band energies, 2 runs (48 atoms, 24 k-points): 8 s (bands at 7 k-points) and 13 s (bands at 116 k-points) on 16 vCPUs (AMD EPYC).", "Together these used 47 vCPU-minutes."]}}